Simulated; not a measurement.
{"formula": "Pt3In", "space_group": "Pm-3m", "property": "shifts of the vibrations at Γ with pressure", "method": {"name": "harmonic modes at Γ, from force constants by perturbation theory in r²SCAN, in cells with 2% less and more volume, with the shape and atoms relaxed", "program": "The DFT code, with our own scripts for the modes and their slopes", "known_error": "In our only test on a metal, Sb, the slope was nearly twice the measured one, while in 14 insulators without moments, half of 62 measured slopes, all under 10 cm⁻¹ per GPa, were met within 0.4."}, "notes": ["A Grüneisen parameter is −d ln ν/d ln V, and a slope is that times the frequency over the bulk modulus, both at zero pressure and 0 K.", "In our tests, two codes' Grüneisen parameters differed by up to 0.15 for lines above 170 cm⁻¹, and mostly by up to 0.4 for those from 90 to 150, and none under 90 was compared. For a line near 90 cm⁻¹ that pressure softens fast, they were −5.9 and −4.4.", "The k-points can move a metal's low modes far: in our tests a denser mesh raised one by half in one metal, and made a large imaginary one real in another.", "The values leave out spin–orbit coupling."], "caution": "Some of these results are doubtful; see the notes after them.", "values": {"highest_mode_slope_cm-1_per_GPa": 2.3, "highest_mode_gruneisen_parameter": 2.72, "least_gruneisen_parameter_of_modes_from_50_cm-1": 2.72, "modes": [{"frequency_cm-1": 97, "symmetry": "T2u", "allowed_in": "neither Raman nor infrared", "gruneisen_parameter": 3.5, "slope_cm-1_per_GPa": 1.6, "kinetic_energy_and_motion": "Pt 100%"}, {"frequency_cm-1": 114, "symmetry": "T1u", "allowed_in": "infrared", "gruneisen_parameter": 3.0, "slope_cm-1_per_GPa": 1.6, "kinetic_energy_and_motion": "Pt 51%, In 49%"}, {"frequency_cm-1": 182, "symmetry": "T1u", "allowed_in": "infrared", "gruneisen_parameter": 2.72, "slope_cm-1_per_GPa": 2.3, "kinetic_energy_and_motion": "Pt 65%, In 35%"}], "bulk_modulus_GPa": 219}, "structure": {"cell": {"a": 4.014}, "sites": [["Pt", "3c", 0, 0.5, 0.5], ["In", "1a", 0, 0, 0]], "relaxed_in": "r²SCAN", "starting_structure": "a measured one from the Crystallography Open Database"}, "ground_state": {"method": "r²SCAN", "program": "dft", "energy_above_hull_meV_per_atom": 0, "magnetic_order": "none"}, "notes_on_the_results": {"notes": ["If it's really a metal, free electrons largely hide the infrared lines.", "A separate calculation of its harmonic spectrum, by frozen waves, found no imaginary mode at its own wavevectors.", "The remaining notes are on the crystal's structure and ground state.", "Learned potentials relaxed some other structures of this formula and put them higher, and DFT didn't calculate them, so one may still be lower."]}, "run_times": {"this_property": ["r²SCAN relaxation in a fixed cell, 3 runs (4 atoms, 3,456 k-points, 1 step): 20 to 21 s each on 4 vCPUs (Intel Xeon), summing to 62 s.", "r²SCAN DFPT Γ-point phonons with their ground state, 3 runs (4 atoms, 3,456 k-points): 82 to 86 s each on 16 vCPUs (AMD EPYC), summing to 4.2 min.", "Together these used 71 vCPU-minutes."]}}